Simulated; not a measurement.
{"formula": "Zr4Pd2O", "space_group": "Fd-3m", "property": "surface energy and work function", "of": {"face": "(1 1 0)", "terminations": ["Zr2Pd, with ZrO at 0.61 Å beneath it as cut", "Zr3Pd2O, with Zr2Pd at 1.60 Å beneath it as cut"]}, "method": {"name": "r²SCAN on a slab", "program": "dft", "known_error": "In our r²SCAN tests on four faces of Fe and Ni, work functions were 0.25 to 1.0 eV too low, and Fe's mean surface energy matched measurement; other magnets' are untested."}, "notes": ["The slab was started in the crystal's magnetic order, and no other was tried at the face.", "The surface stress is rough: in our test on one face of a metal, it went from 0.8 to 1.9 N/m with the mesh and the thickness.", "The cut breaks 23.5 Zr–Zr (3.21 to 3.35 Å), 18.1 Zr–Pd (2.76 to 3.27 Å), 5.4 Pd–Pd (3.20 Å) and 5.4 Zr–O (2.32 Å) bonds per nm², for the two new faces together.", "The slab's two sides differ, so its energy and stress are their means, and any pair of numbers is in the order of the terminations.", "The slab is bare and stoichiometric. A learned potential (PET-OMat) chose its cut and starting positions, from which r²SCAN relaxed it, with its middle held. A reconstruction may have been missed, and no other thickness was tried."], "caution": "The crystal's structure or ground state is in some doubt; see the notes after the results.", "structure": {"origin_choice": 2, "cell": {"a": 12.502}, "sites": [["Zr", "16c", 0, 0, 0], ["Zr", "48f", 0.4435, 0.125, 0.125], ["Pd", "32e", 0.2156, 0.2156, 0.2156], ["O", "16d", 0.5, 0.5, 0.5]], "relaxed_in": "r²SCAN", "starting_structure": "a measured one from the Crystallography Open Database", "slab": {"atoms": 84, "thickness_A": 13.3, "surface_cell": {"a": 8.84, "b": 12.5, "gamma": 90.0}}}, "values": {"mean_surface_energy_J_per_m2": 1.85, "work_function_eV": [3.61, 3.46], "mean_tensile_surface_stress_averaged_over_directions_N_per_m": 2.2, "outer_atoms_move_out_from_slab_middle_A": [{"Pd": -0.16, "Zr": -0.23}, {"Pd": -0.18, "Zr": -0.07, "O": -0.25}]}, "ground_state": {"method": "r²SCAN", "program": "dft", "energy_above_hull_meV_per_atom": 3, "magnetic_order": "ferromagnetic", "kind_of_order_is_decided_in_this_method": false}, "notes_on_the_results": {"notes": ["Another cut of this face gives 1.88 J/m², as the mean of its two sides.", "The remaining notes are on the crystal's structure and ground state.", "The magnetic order is undecided, since the lowest states are too close to rank with confidence. DFT often gives a metal weak moments that the real one lacks, so this one's may not be real."]}, "run_times": {"this_property": ["The learned potential PET-OMat, first guess at the structure, which DFT may not use (28 atoms): 11 s on 4 vCPUs (Intel Xeon).", "The learned potential PET-OMat, screening and relaxations of candidate slabs, 3 runs (at most 96 atoms): from 67 s to 1.7 min (both of those: 1 face) on 16 vCPUs, summing to 4.1 min.", "r²SCAN relaxation in a fixed cell (56 atoms, 25 k-points, spin-polarised, cell with vacuum, 6 steps): 5.5 min on 16 vCPUs (AMD EPYC).", "r²SCAN relaxation in a fixed cell (56 atoms, 25 k-points, spin-polarised, cell with vacuum, 6 steps): 10 s on one H100 GPU.", "r²SCAN single point, 5 runs (spin-polarised): from 2.0 min (28 atoms, 441 k-points) to 4.3 min (28 atoms, 525 k-points) on 16 vCPUs, summing to 19 min.", "r²SCAN relaxation in a fixed cell, 4 runs (spin-polarised, cell with vacuum): from 7.3 min (56 atoms, 25 k-points, 7 steps) to 19 min (56 atoms, 25 k-points, 11 steps) on 16 vCPUs (AMD EPYC), summing to 54 min.", "r²SCAN single point, 4 runs (spin-polarised, cell with vacuum): from 5.3 min (56 atoms, 49 k-points) to 35 min (84 atoms, 35 k-points) on 16 vCPUs (AMD EPYC), summing to 60 min.", "Together these used 38 vCPU-hours and 10 s of an H100.", "These runs were for 6 cuts of its faces together."]}}